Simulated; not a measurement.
{"step": "SiCl* → Cl* + Si*", "face": "Cu(111)", "about": "Part of a network of reactions for the thermal atomic layer deposition of Cu on itself. The slab was cut from the crystal at rev-vdW-DF2's lattice (a = 3.608 Å), and is 6.2 Å thick, with its lowest 50% of atoms held. In rev-vdW-DF2's tests of this slab with Cl, CO and an adatom, a finer k-mesh than the energies' moved an energy of adsorption by up to 0.02 eV (1.4%), a wider cell (where the site was the same) by 0.03 eV (2.2%), and more held layers by 0.04 eV (3.0%), where the percentages are of those energies' mean size.", "method": "Plane-wave PAW DFT in our DFT code. rev-vdW-DF2 made the structures and vibrations, from starts that learned potentials proposed, and r²SCAN+rVV10, optB88-vdW and RPBE are single points on those structures. optB88-vdW is close kin to rev-vdW-DF2, so their agreement shows little, and RPBE has no dispersion, so it binds large fragments too weakly. A star marks what is adsorbed. Each fragment is alone in its cell on a clean face, where a film that grows is crowded and rough. Energies are electronic, with no zero-point energy unless they say so. The slab is Cu64, with its lowest 32 atoms held, in a cell of 0.90 nm² by 22.5 Å, with a dipole correction. Its k-mesh is 2×2 shifted for structures and 4×4 shifted for energies, which are extrapolated from a Gaussian smearing of 0.2 eV. Each energy had a search for lower electronic states. rev-vdW-DF2's also tested for a magnet, and the other methods have spin only where it found one. Wavenumbers are with the slab held still, so by the reduced mass the stretch of a bond to one of its atoms is too low, by up to about half where that atom is much the lighter. Reactants and products are each at their lowest found, and apart, from runs that aren't among those timed here. Atoms count as bonded within 1.22 times the sum of their covalent radii plus 0.1 Å, and hollows of different stacking aren't told apart.", "search": "The learned potential PET-MAD began 18 scans and 40 guesses with the bonds half made, and refined the lowest, which it also tried at 24 other places. Another learned potential climbed from 32 copies of the lowest tops. DFT tried 4 of the lowest paths, and a lower one may exist. Moves between sites and conformers are taken to be faster than the step. One calculator jumped between all these structures, which is the likely cause of any warning on its trajectory's energy.", "known_errors": ["Against 15 barriers of small molecules on Ru, Rh, Ir and NiAl, derived from measurements (three are those of functionals that match molecular beams, one of them RPBE), the mean absolute error was 0.41 eV (46% of the mean size) in rev-vdW-DF2, 0.50 (55%) in r²SCAN+rVV10, 0.35 (39%) in optB88-vdW and 0.16 (18%) in RPBE. On average rev-vdW-DF2 put the 7 from the gas 0.56 eV (77%) too low, the 5 splittings on the surface 0.29 eV (31%) too low and the 3 recombinations 0.28 eV (22%) too high. In rev-vdW-DF2, 29 differences between them of over 0.2 eV (0.87 on average) were 58% off, and 86% had the right sign. So rev-vdW-DF2 missed our pass mark (0.2 eV and 25%, with differences under 50% off and 85% right in sign). RPBE met it. Trends between faces are barely tested. No measured case had a halogen, a precursor or a large ligand, or was on Mo or a silicide.", "A random 162 steps were searched again on PET-MAD alone, about three times as hard and from another seed. In rev-vdW-DF2 its top was over 0.1 eV lower (about 14% of a typical barrier) in 24, and that much higher in 11. Only 10 of the lower ones were converged saddles that lead to the products, and those were at most 0.5 eV lower.", "As a test of the program alone, VASP made r²SCAN+rVV10 single points on the same structures for 1099 steps of smaller fragments without spin. Its barriers differed from our DFT code's by a mean 0.004 eV (0.6% of their mean size), and by at most 0.03."], "outcome": "The top is a saddle that was converged on DFT's forces, with a negative curvature along its mode. DFT relaxations from its two sides gave the structures before and after it. Those could stop at 0.05 eV/Å, so either may be a shelf and no true minimum.", "top_above_the_reactants_eV": {"rev-vdW-DF2": 0.59, "r²SCAN+rVV10": 0.64, "optB88-vdW": 0.58, "RPBE": 0.89, "range": "0.31 eV, 46% of their mean size (0.06 eV without RPBE)"}, "reaction_energy_eV": {"rev-vdW-DF2": 0.25, "r²SCAN+rVV10": 0.13, "optB88-vdW": 0.25, "RPBE": 0.6, "range": "0.47 eV, 153% of their mean size (0.12 eV without RPBE)", "signs": "agree"}, "rates": {"about": "By transition-state theory, at kT/h over the highest in free energy of the top and the two sides, with no tunnelling, diffusion or count of equivalent paths. Where two fragments meet, a constant is per site, and is to be multiplied by both coverages. The adsorbate's atoms vibrate harmonically on a rigid slab, with imaginary modes and those under 50 cm⁻¹ raised to that, which understates the entropy of what is loosely bound.", "°C": [200, 300, 400], "forward": {"rev-vdW-DF2_zero_point_change_to_the_top_eV": -0.03, "rev-vdW-DF2_prefactor_over_the_top_at_300_°C_per_s": "3.5e+12", "log10_rate_constant_per_s": {"rev-vdW-DF2": [6.5, 7.6, 8.3], "r²SCAN+rVV10": [6.0, 7.2, 8.0], "optB88-vdW": [6.6, 7.7, 8.4], "RPBE": [3.3, 4.9, 6.1], "range": [3.3, 2.8, 2.3], "range_without_RPBE": [0.6, 0.5, 0.4]}}, "backward": {"rev-vdW-DF2_zero_point_change_to_the_top_eV": -0.01, "rev-vdW-DF2_prefactor_over_the_top_at_300_°C_per_s": "7.5e+12", "log10_rate_constant_per_s": {"rev-vdW-DF2": [9.4, 10.0, 10.5], "r²SCAN+rVV10": [7.6, 8.5, 9.2], "optB88-vdW": [9.5, 10.1, 10.5], "RPBE": [9.9, 10.4, 10.8], "range": [2.3, 1.9, 1.6], "range_without_RPBE": [1.9, 1.6, 1.3]}}}, "in_rev-vdW-DF2": {"apart": {"SiCl*": "Si to 3 Cu", "Cl*": "Cl to 3 Cu", "Si*": "Si to 3 Cu"}, "along_the_path": {"before": {"eV_against_the_top_on_the_structures_mesh": -0.6, "parting_Si1–Cl2_Å": 2.06, "bonded": "Si to 3 Cu"}, "top": {"eV_against_the_top_on_the_structures_mesh": 0.0, "parting_Si1–Cl2_Å": 2.64, "bonded": "Si to 3 Cu; Cl to 1 Cu"}, "after": {"eV_against_the_top_on_the_structures_mesh": -0.29, "parting_Si1–Cl2_Å": 4.49, "bonded": "Si to 3 Cu; Cl to 3 Cu"}}, "at_the_top": {"bonds_to_the_slab_Å": {"Si1–Cu(s)": [2.32, 2.33, 2.41], "Cl2–Cu(s)": [2.41]}, "own_bonds_Å": {"Si1–Cl2": 2.64}, "bader_charge_e": -0.09, "bader_charges_e": {"Si1": 0.43, "Cl2": -0.53}, "work_function_eV": {"clean": 5.02, "with_it": 5.09}, "d_band_centre_of_the_bonded_atoms_when_clean_eV": -2.44, "largest_move_of_a_slab_atom_Å": 0.08, "wavenumbers_cm-1": "92i 33 113 156 195 267", "structure_Å": "Si1 0.00 0.00 1.81; Cl2 2.29 1.28 2.11; Cu(s) 1.34 0.76 -0.05; Cu(s) 0.08 -1.50 0.04; Cu(s) -1.25 0.80 0.04"}}, "run_times": ["a search for a fragment's poses with the learned potential PET-MAD (66 atoms): 93 s on 16 vCPUs (AMD EPYC).", "a search for a step's saddles with the learned potential PET-MAD (66 atoms): 549 s on 16 vCPUs (AMD EPYC).", "rev-vdW-DF2 search for a saddle and its ends in our DFT code, with the learned potential PET-MAD choosing the steps, 2 runs (66 atoms): 719 to 774 s each on 16 vCPUs (AMD EPYC, Intel Xeon).", "rev-vdW-DF2 relaxation of a slab in our DFT code (64 atoms): 33 s on 16 vCPUs (AMD EPYC).", "rev-vdW-DF2 single point on a slab in our DFT code, with a search for lower electronic states, 3 runs (64 to 66 atoms): 61 to 2,211 s each on 16 vCPUs (AMD EPYC, Intel Xeon).", "r²SCAN+rVV10 single point on a slab in our DFT code, with a search for lower electronic states, 2 runs (64 to 66 atoms): 156 to 324 s each on 16 vCPUs (AMD EPYC).", "optB88-vdW single point on a slab in our DFT code, with a search for lower electronic states, 2 runs (64 to 66 atoms): 45 to 51 s each on 16 vCPUs (AMD EPYC).", "RPBE single point on a slab in our DFT code, with a search for lower electronic states, 2 runs (64 to 66 atoms): 42 to 54 s each on 16 vCPUs (AMD EPYC, Intel Xeon).", "searches for saddles and their ends with a learned potential, and not DFT (66 atoms): 27 s on one shared H100.", "rev-vdW-DF2 force constants of an adsorbate by finite differences in our DFT code (66 atoms): 286 s on 16 vCPUs (Intel Xeon)."]}